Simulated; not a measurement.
{"formula": "CaTiN2", "space_group": "P4/nmm", "property": "infrared spectrum", "method": {"name": "r²SCAN, from the harmonic vibrations at Γ and the Born charges", "program": "dft", "known_error": "In our tests of r²SCAN on 200 measured infrared and Raman lines of 41 crystals, half of the frequencies were within 1.6% and nine in ten within 7%, soft ones worst, but no intensity was compared with a measurement."}, "notes": ["By symmetry, the optical modes are 3A1g + B1g + 4Eg, seen in Raman spectra alone; and 3A2u + 3Eu, seen in infrared spectra alone.", "Only a few kinds of bond are examined in naming a mode's motion, so it may also stretch others.", "The lines are at their harmonic, transverse frequencies. Stability away from Γ wasn't calculated. Intensities are areas, averaged over directions and for a mole of the formula as it's written. A relative one has the largest as 100, and is null where symmetry forbids the line. Brackets give the direction of the field that is absorbed. Only the main shares of the kinetic energy are given.", "The remaining notes are on the crystal's structure and ground state.", "A measured crystal that otherwise matches it is reported with a distortion to a lower symmetry, which the calculated one lacks.", "The gap in r²SCAN is typically 20 to 30% too narrow, by our tests."], "structure": {"origin_choice": 2, "cell": {"a": 3.779, "c": 7.528}, "sites": [["Ca", "2c", 0.25, 0.25, 0.3501], ["Ti", "2c", 0.25, 0.25, 0.9076], ["N", "2a", 0.75, 0.25, 0], ["N", "2c", 0.25, 0.25, 0.6638]], "relaxed_in": "r²SCAN", "starting_structure": "a calculated one from the Alexandria database"}, "values": {"infrared_active_lines": 6, "strongest_line_cm-1": 478, "its_intensity_km_per_mol": 4755, "total_intensity_km_per_mol": 7666, "highest_polar_longitudinal_frequency_cm-1": 877, "lines": [{"frequency_cm-1": 129, "symmetry": "Eu (⊥ c)", "relative_intensity": 12, "raman_active": false, "kinetic_energy": "Ca 65%, Ti 19%, N 16%"}, {"frequency_cm-1": 152, "symmetry": "Eg", "relative_intensity": null, "raman_active": true, "kinetic_energy": "Ca 98%"}, {"frequency_cm-1": 216, "symmetry": "A2u (∥ c)", "relative_intensity": 7, "raman_active": false, "kinetic_energy": "Ca 61%, N 24%"}, {"frequency_cm-1": 229, "symmetry": "Eg", "relative_intensity": null, "raman_active": true, "kinetic_energy": "N 70%, Ti 30%"}, {"frequency_cm-1": 255, "symmetry": "A1g", "relative_intensity": null, "raman_active": true, "kinetic_energy": "Ca 99%"}, {"frequency_cm-1": 258, "symmetry": "Eu (⊥ c)", "relative_intensity": 2, "raman_active": false, "kinetic_energy": "N 91%"}, {"frequency_cm-1": 309, "symmetry": "B1g", "relative_intensity": null, "raman_active": true, "kinetic_energy": "N 100%"}, {"frequency_cm-1": 341, "symmetry": "A1g", "relative_intensity": null, "raman_active": true, "kinetic_energy": "Ti 80%, N 19%"}, {"frequency_cm-1": 365, "symmetry": "Eg", "relative_intensity": null, "raman_active": true, "kinetic_energy": "Ti 67%, N 31%"}, {"frequency_cm-1": 478, "symmetry": "Eu (⊥ c)", "relative_intensity": 100, "raman_active": false, "kinetic_energy": "N 69%, Ti 31%", "motion": "stretches Ti–N"}, {"frequency_cm-1": 577, "symmetry": "A2u (∥ c)", "relative_intensity": 3, "raman_active": false, "kinetic_energy": "N 67%, Ti 29%"}, {"frequency_cm-1": 703, "symmetry": "Eg", "relative_intensity": null, "raman_active": true, "kinetic_energy": "N 98%", "motion": "stretches Ti–N"}, {"frequency_cm-1": 706, "symmetry": "A2u (∥ c)", "relative_intensity": 37, "raman_active": false, "kinetic_energy": "N 84%, Ti 15%", "motion": "stretches Ti–N"}, {"frequency_cm-1": 846, "symmetry": "A1g", "relative_intensity": null, "raman_active": true, "kinetic_energy": "N 81%, Ti 19%", "motion": "stretches Ti–N"}]}, "ground_state": {"method": "r²SCAN", "program": "dft", "energy_above_hull_meV_per_atom": 0, "magnetic_order": "none"}, "notes_on_the_results": {"notes": ["The Born charges, as means over directions and each element's atoms, are 2.54 for Ca, 4.38 for Ti and −3.46 for N. A line's dipole needn't follow from the mean Born charges, since their principal values run from −5.09 to −1.68 for N."]}, "run_times": {"this_property": ["r²SCAN DFPT Γ-point phonons, permittivity and Born charges with their ground state (8 atoms, 192 k-points, further k-points of its own for the field's response): 32 s on 16 vCPUs (AMD EPYC)."]}}